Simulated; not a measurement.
{"formula": "C2H12MoN6O4", "space_group": "P2_1/m", "property": "refractive index and optical absorption", "method": {"name": "r²SCAN+rVV10 by independent particles, moved to HSE06's gap, without excitons, local fields, phonons or spin–orbit coupling", "program": "dft", "known_error": "In our tests on three crystals of molecules or rare-gas atoms the refractive index was 6 to 9% too high, partly because their relaxed cells are denser than the measured ones."}, "notes": ["The onsets rest on HSE06's gap, which is too narrow in such crystals, and leave out excitons, which lower a real edge and so take back much of that error, or reverse it. In our two tests, that gap lay 0.3 and 0.4 eV above the measured edge of absorption.", "Coordinates of k are in the reciprocal axes of the conventional cell.", "The remaining notes are on the crystal's structure and ground state.", "In a crystal of molecules, the gap in r²SCAN+rVV10 was typically 35 to 45% narrower than by G₀W₀ in our tests."], "values": {"refractive_index_at_long_wavelengths": 1.71, "electronic_permittivity": 2.92, "refractive_index_at_589_nm": 1.73, "refractive_index_at_589_nm_by_polarisation": {"at 40° from a": 1.69, "at 48° from c": 1.72, "along b": 1.79}, "birefringence_at_long_wavelengths": 0.093, "birefringence_at_589_nm": 0.098, "abbe_number": 38, "onset_of_direct_absorption_at_1_per_μm_eV": 5.79, "onset_above_band_gap_eV": 0.1, "onset_of_direct_absorption_at_10_per_μm_eV": 5.96, "direct_absorption_at_589_nm_per_μm": 0, "efficiency_of_an_ideal_solar_cell_0.5_μm_thick_by_direct_absorption_percent": 0.0}, "structure": {"cell": {"a": 6.451, "b": 7.039, "c": 10.303, "beta": 98.44}, "sites": [["Mo", "2e", 0.2301, 0.25, 0.24], ["C", "2e", 0.4197, 0.25, 0.8882], ["C", "2e", 0.8008, 0.25, 0.4981], ["O", "2e", 0.2467, 0.25, 0.4117], ["O", "2e", 0.4897, 0.25, 0.1999], ["O", "4f", 0.1004, 0.0409, 0.1768], ["N", "2e", 0.6265, 0.25, 0.8904], ["N", "2e", 0.8854, 0.25, 0.6238], ["N", "4f", 0.237, 0.5863, 0.5662], ["N", "4f", 0.3185, 0.0853, 0.8897], ["H", "4f", 0.1015, 0.6272, 0.3235], ["H", "4f", 0.1594, 0.0756, 0.8788], ["H", "4f", 0.2326, 0.0386, 0.5153], ["H", "4f", 0.2936, 0.6273, 0.1195], ["H", "4f", 0.3212, 0.5939, 0.657], ["H", "4f", 0.3965, 0.5379, 0.8774]], "relaxed_in": "r²SCAN+rVV10", "starting_structure": "a calculated one from the Materials Project"}, "ground_state": {"method": "r²SCAN+rVV10", "program": "dft", "energy_above_hull_meV_per_atom": 7, "magnetic_order": "none"}, "notes_on_the_results": {"notes": ["Every transition is moved up by 1.07 eV, which makes the least direct gap 5.77 eV, as in HSE06. The band gap in HSE06 is 5.70 eV, and without phonons nothing is absorbed between the two.", "The transition across r²SCAN+rVV10's least direct gap, at the zone-boundary point k = (0.5, 0, −0.5), is weak: its Kane energy 2|p|²/m is 0.03 eV, as a mean over polarisations. The first transition at that point whose mean Kane energy is 1 eV or more lies 0.62 eV higher.", "The polarisations' onsets lie close together: their spread, from where one reaches 1 per μm to where all do, is 0.02 eV.", "Up to 13 eV, the mean ε₂, smoothed by 0.1 eV, has 6 peaks, of which the lowest in energy and the most prominent are 3.6 at 6.5 eV, 3.7 at 7.7 eV, 3.5 at 9.2 eV and 3.0 at 10.9 eV."]}, "run_times": {"this_property": ["HSE06 single point with band energies (50 atoms, 12 k-points, bands at 9 k-points): 28 s on 16 vCPUs (AMD EPYC).", "r²SCAN+rVV10 single point with independent-particle optics (50 atoms, 40 k-points, 214 bands, k·p interpolation between the k-points): 26 s on 16 vCPUs (AMD EPYC).", "r²SCAN+rVV10 single point with independent-particle optics (50 atoms, 40 k-points, 1 k-point for the optics, 90 empty bands): 26 s on 16 vCPUs (AMD EPYC).", "Together these used 21 vCPU-minutes."]}}